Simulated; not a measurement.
{"formula": "Nb2NiRh", "space_group": "P4/mmm", "property": "plasma frequency and Fermi velocity", "method": {"name": "r²SCAN", "program": "The DFT code and BoltzTraP2 26.3.1", "known_error": "In our tests on 28 metals, its plasma frequencies missed the measured ones by 13% in the median and were mostly too high, most of all in the magnets Fe and FeSn, at 1.7 and 2.6 times the measured."}, "notes": ["BoltzTraP2 interpolated the bands from 320 irreducible k-points. The sums over the Fermi surface are at 300 K, without spin–orbit coupling. The plasma frequency is Drude's, unscreened. All electrons are taken to have one mean free path λ, which isn't calculated. Correlations that make electrons heavier are left out."], "structure": {"cell": {"a": 3.917, "c": 3.869}, "sites": [["Nb", "2e", 0, 0.5, 0.5], ["Ni", "1a", 0, 0, 0], ["Rh", "1c", 0.5, 0.5, 0]], "relaxed_in": "r²SCAN", "starting_structure": "a calculated one from the Alexandria database"}, "values": {"plasma_frequency_eV": 6.4, "rms_fermi_velocity_1e5_m_per_s": 5.03, "resistivity_times_mean_free_path_1e-16_ohm_m2": 6.83, "lowest_plasma_frequency_eV": 6.24, "highest_plasma_frequency_eV": 6.72, "resistivity_times_mean_free_path_along_best_axis_1e-16_ohm_m2": 6.33, "resistivity_times_mean_free_path_along_worst_axis_1e-16_ohm_m2": 7.12}, "ground_state": {"method": "r²SCAN", "program": "dft", "energy_above_hull_meV_per_atom": 55, "magnetic_order": "none"}, "notes_on_the_results": {"notes": ["The plasma frequency is 6.24 eV in the ab plane and 6.72 along c, with a root mean square of 6.40. On their own k-mesh, these sums have 0.92 states per eV and atom at the Fermi level.", "The resistivity times λ is 7.12 × 10⁻¹⁶ Ω m² in the ab plane and 6.33 along c, with a harmonic mean of 6.83."]}, "run_times": {"this_property": ["r²SCAN single point with band energies, 3 runs (4 atoms, 686 k-points): from 9 s (bands at 320 k-points) to 15 s (bands at 128 k-points) on 4 vCPUs, summing to 37 s.", "BoltzTraP2, band interpolation and Boltzmann transport, 2 runs (4 atoms, 6 bands): 13 s (320 irreducible k-points) and 14 s (128 irreducible k-points) on 4 vCPUs (AMD EPYC).", "Together these used 4.3 vCPU-minutes."]}}